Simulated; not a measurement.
{"formula": "AgHg2AlTe4", "space_group": "I-42m", "property": "point defect", "of": {"defect": "Al on Hg's site"}, "method": {"name": "HSE06 supercell at one k-point, with the atoms held where r²SCAN+rVV10 left them after a search in PBEsol, and corrected for its size", "program": "VASP 6.6.1, with our DFT code for the band gap and the permittivities, and pydefect 0.10.1 for the correction", "known_error": "This sort of defect wasn't checked systematically, but donors' levels deeper than 0.1 eV were 0.3 eV from measured ones on average, and anion vacancies' 0.5 eV."}, "notes": ["Charges from +1 to −1 were calculated, in a supercell of 48 atoms whose images lie 11.9 Å apart. There, at one mean-value k-point, away from Γ, VASP relaxed nine defect structures with PBEsol, and then, with r²SCAN+rVV10, the best at each charge that the defect held. A relaxation stops, often at its first step in the second functional, once it is predicted to gain under 4 meV more in the first or 8 meV in the second, and that gain is counted. One that runs out of steps may have up to 50 meV left. The size correction (after Kumagai and Oba) uses a static permittivity of 14.5 to 18.3 by axis.", "Only the nearest neighbours are listed, so longer bonds may be left out.", "A shallow level's depth isn't the hybrid's own, since the model takes its mass and permittivity from the study in r²SCAN.", "The remaining notes are on the crystal's structure and ground state.", "The ground state's two gaps alone don't show whether spin–orbit coupling has inverted the bands.", "r²SCAN+rVV10 puts Cu's and Ag's filled d levels too high, so such a compound's gap is typically 0.6 to 1.1 eV too narrow, and can close.", "With spin–orbit coupling a gap in r²SCAN+rVV10 is usually too narrow, unless the bands are inverted, so it needn't be nearer the real one than the gap without."], "caution": "Some of these results are doubtful; see the notes after them.", "structure": {"cell": {"a": 6.433, "c": 12.531}, "sites": [["Ag", "2a", 0, 0, 0], ["Hg", "4d", 0, 0.5, 0.25], ["Al", "2b", 0, 0, 0.5], ["Te", "8i", 0.2401, 0.2401, 0.3834]], "relaxed_in": "r²SCAN+rVV10", "starting_structure": "a calculated one from the Alexandria database"}, "values": {"host_band_gap_eV": 0.97, "stable_charges": [1, 0], "transition_levels": [{"charges": "+1/0", "above_valence_band_eV": 0.97, "below_conduction_band_eV": 0.0, "kind": "shallow donor"}]}, "ground_state": {"method": "r²SCAN+rVV10", "program": "our DFT code", "energy_above_hull_meV_per_atom": 2, "magnetic_order": "none"}, "notes_on_the_results": {"notes": ["VASP then ran HSE06 on two of the defect's structures and on the perfect cell, with the atoms held. Those are the states that were stable in r²SCAN or might become so, and the hybrid hasn't tested any other charge. The valence-band top is the perfect cell's highest level, moved by r²SCAN's step from its k-point to the true top, and the gap of 1.0 eV is HSE06's by our DFT code. These values leave out spin–orbit coupling, which narrows the ground state's gap by 0.21 eV.", "As the Fermi level rises through the gap, the defect's charge goes from +1 to 0. (+1/0) is shallow: no deeper state of its electron was found, and a hydrogen-like model with a calculated band mass of 0.084 free-electron masses binds it by under 0.01 eV. No negative state was found to be stable in the gap.", "Counting from the valence-band top, the study from r²SCAN+rVV10's energies, in the same gap, has (+1/0) shallow, under 0.01 eV from the conduction-band bottom by a hydrogen-like model.", "At a charge of +1, it has 4 Te at 2.65 Å, where Hg had 4 Te at 2.82 Å.", "In HSE06 some of the charge is in a band at a charge of 0, so that state is left out.", "At a charge of −1 the extra electrons spread widely from each of the search's usual starting structures that settled in PBEsol, whose conduction band lies too low. So three distorted starting structures were relaxed again at a k-point where that band lies 0.42 eV higher. The lowest structure that kept those electrons localised was relaxed in r²SCAN+rVV10 at the usual k-point, and kept them there too.", "These further numbers aren't settled. A state at a charge of 0 isn't counted, since some of the charge is in a band. If it is counted, then by HSE06's own states, at +1 and 0, (+1/0) lies 0.75 eV inside the conduction band. The energy of so spread an electron depends on the cell. At its one k-point, the perfect crystal's lowest empty level lies 1.00 eV above the conduction-band bottom, and the electron gains up to 0.08 eV by exchange with itself."]}, "run_times": {"this_property": ["Our DFT code, r²SCAN single point, 2 runs (8 atoms): 5 s (32 k-points) and 15 s (147 k-points) on 4 vCPUs (AMD EPYC).", "Our DFT code, r²SCAN single point with band energies, 3 runs (8 atoms): from 11 s (75 k-points, bands at 4 k-points) to 24 s (5×5×5 k-mesh, bands at 61 k-points) on 4 vCPUs (AMD EPYC), summing to 50 s.", "Our DFT code, HSE06 single point with band energies (8 atoms, 75 k-points, bands at 2 k-points): 68 s on 16 vCPUs (AMD EPYC).", "Our DFT code, HSE06 single point (8 atoms, 75 k-points): 53 s on 16 vCPUs (AMD EPYC).", "Our DFT code, r²SCAN DFPT Γ-point phonons, permittivity and Born charges with their ground state (8 atoms, 147 k-points, further k-points of its own for the field's response): 84 s on 16 vCPUs (AMD EPYC).", "pydefect, finite-size charge corrections, 12 runs: 2 to 4 s each on 4 vCPUs (AMD EPYC), summing to 30 s.", "Its runs, timed or not, include those on the perfect crystal, and the semilocal search for the defect's structures."]}}